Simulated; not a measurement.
{"formula": "C2H2O4", "space_group": "Pbca", "property": "refractive index and optical absorption", "method": {"name": "r²SCAN+rVV10 by independent particles, moved to HSE06's gap, without excitons, local fields, phonons or spin–orbit coupling", "program": "dft", "known_error": "In our tests on three crystals of molecules or rare-gas atoms the refractive index was 6 to 9% too high, partly because their relaxed cells are denser than the measured ones."}, "notes": ["Local fields, which are strong in a molecule or a molecular ion, would lower the index most along its bonds, and can halve the birefringence, though they hardly changed a carbonate's.", "The onsets rest on HSE06's gap, which is too narrow in such crystals, and leave out excitons, which lower a real edge and so take back much of that error, or reverse it. In our two tests, that gap lay 0.3 and 0.4 eV above the measured edge of absorption.", "The remaining notes are on the crystal's structure and ground state.", "In a crystal of molecules, the gap in r²SCAN+rVV10 was typically 35 to 45% narrower than by G₀W₀ in our tests."], "values": {"refractive_index_at_long_wavelengths": 1.62, "electronic_permittivity": 2.63, "refractive_index_at_589_nm": 1.64, "refractive_index_at_589_nm_by_polarisation": {"along a": 1.64, "along b": 1.72, "along c": 1.56}, "birefringence_at_long_wavelengths": 0.158, "birefringence_at_589_nm": 0.163, "abbe_number": 49, "onset_of_direct_absorption_at_1_per_μm_eV": 5.02, "onset_above_band_gap_eV": 0.06, "onset_of_direct_absorption_at_10_per_μm_eV": 5.63, "direct_absorption_at_589_nm_per_μm": 0, "efficiency_of_an_ideal_solar_cell_0.5_μm_thick_by_direct_absorption_percent": 0.0}, "structure": {"cell": {"a": 6.01, "b": 7.546, "c": 6.353}, "sites": [["C", "8c", 0.0826, 0.0585, 0.0606], ["H", "8c", 0.152, 0.1943, 0.5995], ["O", "8c", 0.0422, 0.2254, 0.0293], ["O", "8c", 0.2302, 0.504, 0.6691]], "relaxed_in": "r²SCAN+rVV10", "starting_structure": "a measured one from the Crystallography Open Database"}, "ground_state": {"method": "r²SCAN+rVV10", "program": "dft", "energy_above_hull_meV_per_atom": 95, "magnetic_order": "none"}, "notes_on_the_results": {"notes": ["Every transition is moved up by 1.33 eV, which makes the least direct gap 4.96 eV, as in HSE06. That is also its band gap.", "The transition across r²SCAN+rVV10's least direct gap, at Γ, is weak: its Kane energy 2|p|²/m is 0.22 eV, as a mean over polarisations (0.67 along a, 0.00 along b and 0.00 along c). The first transition at that point whose mean Kane energy is 1 eV or more lies 2.08 eV higher.", "Some polarisation reaches 1 per μm at 4.96 eV, and at 5.31 eV all of them do, a spread of 0.35 eV. By axis, it is first reached at 4.96 eV along a, 5.11 eV along b and 5.31 eV along c.", "Up to 12 eV, the mean ε₂, smoothed by 0.1 eV, has 5 peaks, of which the lowest in energy and the most prominent are 0.63 at 5.7 eV, 4.8 at 7.4 eV, 2.5 at 9.9 eV and 3.9 at 10.8 eV.", "The remaining notes are on the crystal's structure and ground state.", "Its volume ends 8% smaller than in the measured structure from which it began. The calculation leaves out thermal and zero-point expansion."]}, "run_times": {"this_property": ["HSE06 single point with band energies (32 atoms, 3×3×3 k-mesh, bands at 7 k-points): 15 s on 16 vCPUs (AMD EPYC).", "r²SCAN+rVV10 single point with independent-particle optics (32 atoms, 72 k-points, 36-point k-mesh for the optics, 142 bands, k·p interpolation between the k-points): 15 s on 16 vCPUs (AMD EPYC).", "r²SCAN+rVV10 single point with independent-particle optics (32 atoms, 72 k-points, 1 k-point for the optics, 48 empty bands): 8 s on 16 vCPUs (AMD EPYC).", "Together these used 10 vCPU-minutes."]}}